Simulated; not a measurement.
{"material": "amorphous SiO₂/largely crystalline HfO₂ with an oxide layer of 75% La and 25% P", "family": "dipole layers between amorphous silica and largely crystalline hafnia", "design": {"dopant": "La", "codopant": "P", "share": 25}, "added_cations_1e14_per_cm2": {"La": 5.44, "P": 1.81}, "method": "Learned potentials made this structure. NEP89 quenched the two films, and PET-MAD relaxed them, and then, with every mass set to 25 u, melted the middle of the stack at 5000 K, held it at 3200 K for 4.5 ps, cooled it to 1400 K in 9 ps and then to 100 K, and relaxed it. r²SCAN at 500 eV (PAW, Γ point, dipole correction) then relaxed it for up to 12 steps, towards 0.12 eV/Å. Atoms tagged 0 stayed where the potentials put them, and those tagged 2 moved as one body. The undoped stacks' and crystalline oxides' values were calculated beforehand in the DFT code, with the same PAW files. A threshold shift is the vacuum step of a blank, which is the same stack with a layer of HfO₂, less this stack's. In trials with P alone, no chain of bonds joined the silica to the hafnia in 3 of 16 cells. The shift of such a cell is that of two separate faces with the oxide between them, and not of a bonded gate stack.", "check_against_measurements": "This method missed its check: for six elements, differences between mean shifts were 0.32 V off, where 0.25 was allowed and predicting no change gives 0.44. That supports a large change's direction, and not its size. The other quantities are unchecked. No measured shift was compared for P.", "limits": "There is no silicon channel, gate metal or fixed charge, and the layer was put at the interface by hand. The potentials have no explicit long-range electrostatics. PET-MAD's energies favour large dipoles more than r²SCAN's do, so it probably exaggerates differences between layers. The slab's free faces can set its gap. The melt's height is fixed by an assumed volume for each oxide, which the added thickness mostly repeats.", "note": "This is one small glass. Its step scatters from glass to glass by 0.6 to 1.2 V, depending on the layer, so only the mean of many is a prediction. A state's shares are as the DFT code divides it among the atoms, and another division would give other shares.", "zero_of_the_shifts": "The blank only adds HfO₂ to HfO₂, which should shift nothing, yet its vacuum step lies 0.26 ± 0.05 V from that of the stack with no layer, for an unknown cause. So the zero of these shifts is unsure by about that much, and those from the blank were mostly more negative than the measured ones.", "threshold_shift_of_all_cells_V": {"mean": -0.515, "standard_error": 0.074, "cells": 128, "mean_from_the_stack_with_no_layer": -0.25}, "r2SCAN": {"vacuum_step_hafnia_less_silica_eV": -0.623, "slab_gap_eV": 4.511, "highest_filled_state_shares": {"O": 0.95, "Si": 0.0, "Hf": 0.05, "P": 0.0, "La": 0.0}, "lowest_empty_state_shares": {"O": 0.39, "Si": 0.0, "Hf": 0.56, "P": 0.0, "La": 0.04}, "threshold_shift_V": -0.766, "largest_force_left_eV_per_angstrom": 0.086, "dopants": {"La": {"effective_coordination_number": 4.96, "oxygen_bond_angstrom": 2.398, "share_of_its_oxygens_on_Si": 0.57, "share_of_its_oxygens_on_Hf": 0.39}, "P": {"effective_coordination_number": 3.95, "oxygen_bond_angstrom": 1.538, "share_of_its_oxygens_on_Si": 0.12, "share_of_its_oxygens_on_Hf": 0.38}}, "Si_O_Si_bridges": 41, "oxygens_on_one_Si": 14, "O_O_bonds": 0}, "structure_from_the_learned_potentials": {"cell_angstrom": [10.5, 10.5, 30.0], "elements": "O O O Si O O Si Si O O O O O O Si O O Si Si O O O Si O O Si Si Si Si O O O Si Si O O O O O O O O O Si O Si O O O O O O Si Si Si O Si O Si O Si O O Si O Si Si O O O O O O O Hf O O O Hf O O O Hf O O O O Hf Hf Hf O Hf Hf Hf O Hf Hf O Hf O Hf Hf O O O Hf Hf O O O O O Hf O O O Hf O O O Hf Hf O Hf O Hf Hf O O O O O O O O O Hf O O O O O O O O O O P O O La O La O O O O P La La La La O O O O", "tags": "0010101110110011100001100000111101010111100011001100110001111111000011002121222112111212221121211121112122122111121222122221211111122211222212121111111111111111111111", "positions_angstrom": [[1.993, 1.491, 8.996], [4.124, 2.274, 7.6], [3.626, 8.615, 10.277], [9.264, 4.665, 6.075], [0.17, 9.546, 12.42], [5.684, 2.677, 5.568], [4.848, 9.409, 9.516], [6.868, 2.698, 10.704], [8.732, 9.968, 10.783], [8.797, 4.752, 7.63], [6.413, 0.652, 15.475], [1.152, 5.63, 9.564], [2.145, 7.383, 8.06], [10.11, 0.345, 8.752], [0.918, 5.314, 12.735], [0.153, 6.716, 12.387], [3.154, 3.614, 9.901], [0.971, 0.713, 7.989], [4.201, 2.12, 5.994], [4.209, 0.537, 5.632], [8.827, 8.846, 6.085], [5.461, 2.408, 11.397], [8.549, 0.226, 9.344], [0.707, 1.694, 6.706], [6.186, 9.282, 6.064], [2.077, 8.446, 6.827], [9.853, 7.606, 6.395], [4.667, 9.713, 6.452], [4.86, 0.936, 11.842], [5.15, 6.814, 11.888], [10.382, 4.128, 12.214], [6.686, 4.006, 9.699], [0.854, 7.152, 9.024], [9.507, 3.126, 11.285], [7.365, 2.613, 7.699], [3.826, 6.04, 9.793], [4.688, 10.034, 8.041], [5.79, 8.042, 9.534], [5.959, 7.552, 17.19], [0.762, 8.131, 10.298], [3.38, 0.908, 12.373], [10.065, 7.369, 8.021], [2.804, 2.816, 5.421], [7.881, 3.848, 8.617], [5.263, 0.088, 10.524], [8.342, 2.689, 17.496], [1.689, 9.894, 7.432], [1.978, 3.761, 7.698], [2.286, 5.121, 11.785], [9.041, 7.744, 16.55], [3.549, 8.567, 6.152], [7.71, 10.076, 8.088], [4.63, 7.285, 10.473], [2.577, 5.113, 10.17], [2.926, 2.761, 8.567], [8.186, 3.61, 5.402], [1.425, 3.113, 6.312], [8.825, 0.461, 13.525], [2.256, 9.418, 17.039], [7.943, 3.119, 11.908], [9.476, 0.157, 12.092], [4.056, 10.343, 18.96], [8.136, 3.788, 16.347], [0.886, 8.115, 11.927], [9.304, 6.249, 5.659], [7.235, 2.443, 6.077], [7.643, 9.903, 6.478], [7.726, 0.898, 5.786], [9.192, 3.536, 9.73], [7.595, 1.473, 9.909], [0.268, 4.088, 5.742], [0.856, 7.983, 5.843], [8.258, 4.835, 24.545], [6.299, 7.222, 19.969], [1.713, 3.082, 24.169], [4.372, 9.824, 14.663], [8.255, 1.336, 24.541], [0.242, 10.084, 22.784], [9.628, 8.333, 23.07], [1.706, 1.358, 20.269], [7.081, 2.375, 18.5], [0.24, 3.085, 22.782], [5.028, 8.422, 18.841], [1.679, 3.45, 18.66], [9.414, 4.703, 20.851], [2.965, 10.09, 22.586], [1.427, 8.407, 20.794], [1.714, 10.083, 24.172], [1.714, 6.582, 24.165], [6.965, 6.583, 24.173], [6.925, 6.005, 15.561], [2.833, 3.159, 20.397], [4.38, 8.335, 23.068], [2.701, 10.118, 20.486], [3.008, 8.335, 24.538], [8.162, 10.231, 20.444], [0.025, 8.292, 19.351], [4.022, 8.412, 20.804], [6.961, 3.083, 24.17], [4.503, 3.116, 19.116], [8.103, 3.016, 20.484], [0.276, 4.867, 19.15], [0.565, 1.334, 24.598], [3.51, 8.465, 17.335], [3.008, 4.833, 24.536], [9.628, 1.333, 23.07], [8.564, 5.894, 16.986], [5.817, 8.337, 24.598], [5.49, 3.082, 22.78], [6.553, 9.911, 19.187], [9.351, 1.358, 20.906], [1.513, 9.597, 18.538], [5.454, 1.266, 19.415], [2.967, 6.585, 22.582], [5.501, 3.689, 13.973], [5.492, 6.585, 22.783], [4.375, 1.333, 23.07], [0.567, 4.836, 24.595], [9.456, 9.966, 18.905], [8.216, 10.084, 22.587], [6.963, 10.084, 24.17], [9.626, 4.834, 23.07], [8.258, 8.333, 24.543], [5.406, 5.017, 19.199], [0.567, 8.331, 24.596], [2.719, 6.624, 20.495], [7.936, 6.32, 20.438], [9.39, 3.199, 18.713], [1.61, 4.881, 20.717], [7.378, 5.341, 18.517], [6.783, 4.557, 20.746], [8.215, 6.584, 22.587], [0.242, 6.583, 22.776], [5.816, 4.833, 24.595], [6.832, 1.39, 20.845], [9.388, 6.61, 19.013], [4.379, 4.833, 23.066], [5.814, 1.333, 24.596], [2.961, 3.079, 22.583], [3.007, 1.335, 24.546], [4.015, 6.514, 18.968], [8.212, 3.087, 22.586], [2.264, 8.195, 12.727], [5.494, 10.084, 22.777], [4.104, 4.905, 20.93], [1.382, 6.676, 18.835], [9.015, 1.386, 16.813], [5.816, 10.164, 14.426], [10.076, 1.609, 11.502], [10.48, 5.205, 17.082], [7.257, 2.672, 14.35], [2.133, 0.418, 16.427], [2.252, 10.155, 13.924], [1.38, 8.513, 15.974], [1.583, 5.289, 14.196], [5.121, 5.121, 17.113], [5.916, 0.523, 13.07], [5.613, 6.34, 16.285], [4.288, 5.376, 13.34], [0.627, 1.373, 18.17], [8.512, 9.684, 15.757], [2.054, 6.344, 16.413], [4.123, 1.337, 20.986], [4.426, 6.624, 15.331], [9.079, 8.331, 20.9], [6.745, 8.976, 14.374]]}, "structure_after_r2SCAN": {"cell_angstrom": [10.5, 10.5, 30.0], "elements": "O O O Si O O Si Si O O O O O O Si O O Si Si O O O Si O O Si Si Si Si O O O Si Si O O O O O O O O O Si O Si O O O O O O Si Si Si O Si O Si O Si O O Si O Si Si O O O O O O O Hf O O O Hf O O O Hf O O O O Hf Hf Hf O Hf Hf Hf O Hf Hf O Hf O Hf Hf O O O Hf Hf O O O O O Hf O O O Hf O O O Hf Hf O Hf O Hf Hf O O O O O O O O O Hf O O O O O O O O O O P O O La O La O O O O P La La La La O O O O", "tags": "0010101110110011100001100000111101010111100011001100110001111111000011002121222112111212221121211121112122122111121222122221211111122211222212121111111111111111111111", "positions_angstrom": [[1.993, 1.491, 8.996], [4.124, 2.274, 7.6], [3.634, 8.593, 10.262], [9.264, 4.665, 6.075], [0.113, 9.518, 12.407], [5.684, 2.677, 5.568], [4.863, 9.358, 9.492], [6.858, 2.679, 10.673], [8.697, 9.938, 10.759], [8.797, 4.752, 7.63], [6.345, 0.519, 15.409], [1.138, 5.626, 9.554], [2.145, 7.383, 8.06], [10.11, 0.345, 8.752], [0.846, 5.295, 12.708], [0.069, 6.691, 12.348], [3.135, 3.608, 9.908], [0.971, 0.713, 7.989], [4.201, 2.12, 5.994], [4.209, 0.537, 5.632], [8.827, 8.846, 6.085], [5.455, 2.35, 11.339], [8.55, 0.22, 9.334], [0.707, 1.694, 6.706], [6.186, 9.282, 6.064], [2.077, 8.446, 6.827], [9.853, 7.606, 6.395], [4.667, 9.713, 6.452], [4.874, 0.877, 11.78], [5.125, 6.778, 11.871], [10.362, 4.091, 12.166], [6.682, 4.006, 9.691], [0.854, 7.152, 9.024], [9.488, 3.09, 11.251], [7.365, 2.613, 7.699], [3.8, 6.019, 9.77], [4.688, 10.034, 8.041], [5.772, 7.975, 9.485], [5.393, 7.609, 17.17], [0.736, 8.135, 10.284], [3.381, 0.867, 12.269], [10.065, 7.369, 8.021], [2.804, 2.816, 5.421], [7.881, 3.848, 8.617], [5.325, 0.02, 10.488], [7.775, 2.678, 17.404], [1.689, 9.894, 7.432], [1.978, 3.761, 7.698], [2.242, 5.137, 11.787], [8.682, 7.858, 16.951], [3.549, 8.567, 6.152], [7.71, 10.076, 8.088], [4.617, 7.246, 10.457], [2.554, 5.105, 10.176], [2.926, 2.761, 8.567], [8.186, 3.61, 5.402], [1.425, 3.113, 6.312], [8.762, 0.472, 13.462], [1.596, 9.381, 16.853], [7.93, 3.09, 11.876], [9.441, 0.136, 12.054], [3.346, 10.33, 18.856], [7.548, 3.821, 16.301], [0.817, 8.087, 11.911], [9.304, 6.249, 5.659], [7.235, 2.443, 6.077], [7.643, 9.903, 6.478], [7.726, 0.898, 5.786], [9.191, 3.519, 9.702], [7.606, 1.469, 9.882], [0.268, 4.088, 5.742], [0.856, 7.983, 5.843], [7.535, 4.827, 24.42], [5.547, 7.102, 19.85], [0.99, 3.074, 24.044], [4.363, 9.674, 14.555], [7.532, 1.328, 24.415], [-0.481, 10.075, 22.658], [8.905, 8.324, 22.945], [1.031, 1.362, 20.103], [6.522, 2.254, 18.366], [-0.483, 3.076, 22.656], [4.342, 8.422, 18.761], [1.114, 3.494, 18.515], [8.713, 4.668, 20.767], [2.242, 10.082, 22.46], [0.692, 8.429, 20.545], [0.991, 10.075, 24.046], [0.991, 6.574, 24.039], [6.242, 6.575, 24.047], [6.41, 6.119, 15.533], [2.202, 3.159, 20.274], [3.657, 8.327, 22.942], [1.958, 10.092, 20.361], [2.285, 8.327, 24.412], [7.493, 10.243, 20.309], [-0.776, 8.286, 19.038], [3.306, 8.396, 20.683], [6.238, 3.074, 24.044], [3.886, 3.112, 18.991], [7.426, 2.998, 20.366], [-0.375, 4.844, 19.068], [-0.158, 1.326, 24.472], [2.867, 8.455, 17.18], [2.286, 4.824, 24.41], [8.905, 1.325, 22.944], [7.98, 5.932, 16.987], [5.094, 8.329, 24.472], [4.767, 3.074, 22.654], [5.841, 9.865, 19.149], [8.654, 1.37, 20.819], [0.789, 9.601, 18.284], [4.778, 1.245, 19.308], [2.244, 6.577, 22.456], [5.396, 3.59, 13.851], [4.77, 6.577, 22.658], [3.652, 1.324, 22.944], [-0.156, 4.828, 24.47], [8.781, 10.072, 18.767], [7.493, 10.076, 22.461], [6.24, 10.075, 24.044], [8.903, 4.826, 22.945], [7.536, 8.325, 24.418], [4.736, 5.049, 19.103], [-0.156, 8.322, 24.47], [1.984, 6.644, 20.358], [7.233, 6.278, 20.363], [8.804, 3.167, 18.628], [0.92, 4.866, 20.625], [6.74, 5.28, 18.428], [6.08, 4.531, 20.646], [7.492, 6.575, 22.462], [-0.48, 6.575, 22.65], [5.093, 4.825, 24.469], [6.13, 1.394, 20.737], [8.734, 6.478, 19.003], [3.656, 4.825, 22.94], [5.091, 1.325, 24.47], [2.238, 3.071, 22.457], [2.284, 1.327, 24.42], [3.277, 6.503, 18.807], [7.489, 3.079, 22.46], [2.204, 8.147, 12.681], [4.772, 10.076, 22.651], [3.409, 4.909, 20.794], [0.692, 6.651, 18.701], [8.571, 1.488, 16.617], [5.802, 10.04, 14.343], [10.058, 1.573, 11.458], [9.852, 5.199, 16.97], [7.162, 2.553, 14.283], [1.613, 0.369, 16.19], [2.257, 10.128, 13.815], [0.738, 8.467, 15.793], [1.411, 5.22, 14.197], [4.51, 5.202, 16.987], [5.906, 0.423, 13.004], [5.074, 6.436, 16.232], [4.24, 5.347, 13.354], [0.124, 1.447, 17.963], [8.525, 9.673, 15.666], [1.614, 6.297, 16.407], [3.427, 1.349, 20.858], [3.956, 6.747, 15.222], [8.348, 8.331, 20.7], [6.782, 8.89, 14.287]]}, "run_times": ["melt and quench of 2 cells with the learned potential PET-MAD, 64 runs (166 atoms): 2,518 to 6,995 s each on 4 vCPUs (AMD EPYC, Intel Xeon).", "r²SCAN relaxation, 128 runs (166 atoms): 120 to 967 s each on 16 vCPUs (AMD EPYC, Intel Xeon).", "HSE06 single point, 4 runs (166 atoms): 465 to 1,938 s each on 16 vCPUs (AMD EPYC, Intel Xeon)."]}